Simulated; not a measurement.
{"formula": "Ag2ZnGeTe4", "space_group": "I-4", "property": "infrared spectrum", "method": {"name": "r²SCAN+rVV10, from the harmonic vibrations at Γ and the Born charges, with the response to a field in r²SCAN", "program": "dft", "known_error": "In our tests of r²SCAN on 200 measured infrared and Raman lines of 41 crystals, half of the frequencies were within 1.6% and nine in ten within 7%, soft ones worst, but no intensity was compared with a measurement."}, "notes": ["By symmetry, the optical modes are 3A, seen in Raman spectra alone; and 6B + 6E, seen in both Raman and infrared spectra.", "The lines are at their harmonic, transverse frequencies. Stability away from Γ wasn't calculated. Only some are described one by one, mostly the strongest. Intensities are areas, averaged over directions and for a mole of the formula as it's written. A relative one has the largest as 100. Brackets give the direction of the field that is absorbed. Only the main shares of the kinetic energy are given. A line with no motion named may still stretch bonds.", "The remaining notes are on the crystal's structure and ground state.", "The ground state's two gaps alone don't show whether spin–orbit coupling has inverted the bands.", "r²SCAN+rVV10 puts Cu's and Ag's filled d levels too high, so such a compound's gap is typically 0.6 to 1.1 eV too narrow, and can close.", "With spin–orbit coupling a gap in r²SCAN+rVV10 is usually too narrow, unless the bands are inverted, so it needn't be nearer the real one than the gap without."], "caution": "Some of these results are doubtful; see the notes after them.", "values": {"infrared_active_lines": 12, "strongest_line_cm-1": null}, "structure": {"cell": {"a": 6.32, "c": 12.007}, "sites": [["Ag", "2a", 0, 0, 0], ["Ag", "2c", 0, 0.5, 0.25], ["Zn", "2b", 0, 0, 0.5], ["Ge", "2d", 0, 0.5, 0.75], ["Te", "8g", 0.2305, 0.2535, 0.6242]], "relaxed_in": "r²SCAN+rVV10", "starting_structure": "a calculated one, made by putting other elements into a structure from the Materials Project or the Crystallography Open Database and relaxing it with the learned potential PET-OMat"}, "ground_state": {"method": "r²SCAN+rVV10", "program": "dft", "energy_above_hull_meV_per_atom": 0, "magnetic_order": "none"}, "notes_on_the_results": {"notes": ["The response to a field didn't converge with the k-points. The DFT code puts the error of ε∞ at 3. So the spectrum's numbers are only as calculated, and none but the number of lines counts as a value.", "Of the other modes, the infrared spectrum allows those at 49, 58, 64 and 127 cm⁻¹, and forbids those at 124, 128 and 141 cm⁻¹.", "The Born charges, as means over directions and each element's atoms, are 1.10 for Ag, 2.07 for Zn, 2.43 for Ge and −1.68 for Te.", "The highest longitudinal wave lies at 223 cm⁻¹.", "Spin–orbit coupling may invert the bands, and these values, which leave it out, could then be far off."]}, "run_times": {"this_property": ["r²SCAN+rVV10 finite-difference Γ-point phonons with their ground state (8 atoms, 147 k-points): 3.6 min on 16 vCPUs (AMD EPYC).", "r²SCAN DFPT permittivity and Born charges with their ground state (8 atoms, 147 k-points, 320-point k-mesh for the field's response in a reduced basis): 5.5 min on 16 vCPUs (Intel Xeon).", "r²SCAN DFPT permittivity and Born charges with their ground state (8 atoms, 800 k-points, 2,560-point k-mesh for the field's response in a reduced basis): 14 min on 32 vCPUs (AMD EPYC).", "Together these used 10 vCPU-hours."]}}